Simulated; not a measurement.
{"formula": "TiTaNb6", "space_group": "Amm2", "property": "electric field gradients and quadrupole couplings", "method": {"name": "r²SCAN", "program": "dft", "known_error": "In our tests on 74 crystals, none a known magnet or with a U, 83 quadrupole couplings lay typically 10% from the measured ones, but small ones can be far off, and in four salts with nearly degenerate d orbitals Fe's Mössbauer splittings were mostly 1.6 to 3 times too large."}, "notes": ["The gradients are for atoms at rest. Vzz is the tensor's principal value of largest size. A coupling is the size of eQVzz/h, for the isotope's tabulated quadrupole moment Q (Stone, IAEA, INDC(NDS)-0833, 2021). A site's number counts its element's sites in the structure's order.", "Spin–orbit coupling is left out, which can move the gradients at and beside Ta. In our tests it moved some heavy elements' by next to nothing, and Bi's in Bi₂Se₃ by over half.", "The gradients are those of the magnetic state, whose order, uneven filling of the orbitals or slight distortion can give a site a gradient or an asymmetry that the structure's symmetry forbids. Where it makes a site's atoms differ, the largest is given. An NQR line leaves out the hyperfine field of that order, which would split it."], "caution": "Some of these results are doubtful; see the notes after them.", "structure": {"cell": {"a": 4.612, "b": 6.613, "c": 9.396}, "sites": [["Ti", "2a", 0, 0, 0], ["Ta", "2b", 0.5, 0, 0.2356], ["Nb", "2a", 0, 0, 0.4906], ["Nb", "2b", 0.5, 0, 0.7494], ["Nb", "4d", 0, 0.2461, 0.7439], ["Nb", "4e", 0.5, 0.2436, 0.4929]], "relaxed_in": "r²SCAN", "starting_structure": "a calculated one from the Alexandria database"}, "values": {"sites": {"Ti": {"Vzz_1e21_V_per_m2": 0.64, "asymmetry": 0.37, "isotope": "49Ti", "quadrupole_coupling_size_MHz": 3.81, "highest_NQR_line_MHz": 0.804}, "Ta": {"Vzz_1e21_V_per_m2": 1.09, "asymmetry": 0.05, "isotope": "181Ta", "quadrupole_coupling_size_MHz": 83.6, "highest_NQR_line_MHz": 17.9}, "Nb1": {"Vzz_1e21_V_per_m2": -1.71, "asymmetry": 0.07, "Vzz_axis": "along c", "isotope": "93Nb", "quadrupole_coupling_size_MHz": 13.3, "highest_NQR_line_MHz": 2.21}, "Nb2": {"Vzz_1e21_V_per_m2": 2.23, "asymmetry": 0.35, "Vzz_axis": "along a", "isotope": "93Nb", "quadrupole_coupling_size_MHz": 17.2, "highest_NQR_line_MHz": 2.84}, "Nb3": {"Vzz_1e21_V_per_m2": 1.18, "asymmetry": 0.97, "Vzz_axis": "at 81° to its shortest bond (to Nb)", "isotope": "93Nb", "quadrupole_coupling_size_MHz": 9.15, "highest_NQR_line_MHz": 1.4}, "Nb4": {"Vzz_1e21_V_per_m2": -3.15, "asymmetry": 0.73, "Vzz_axis": "at 79° to its shortest bond (to Nb)", "isotope": "93Nb", "quadrupole_coupling_size_MHz": 24.4, "highest_NQR_line_MHz": 3.88}}}, "ground_state": {"method": "r²SCAN", "program": "dft", "energy_above_hull_meV_per_atom": 16, "magnetic_order": "ferromagnetic", "kind_of_order_is_decided_in_this_method": false}, "notes_on_the_results": {"notes": ["By Löwdin's projections, Nb1's d orbitals hold 4.42 electrons, and dxy + dx²−y² − (dxz + dyz)/2 − dz² is +0.04, with z along the axis of Vzz; Nb2's d orbitals hold 4.41 electrons, and dxy + dx²−y² − (dxz + dyz)/2 − dz² is −0.04, with z along the axis of Vzz; Nb4's d orbitals hold 4.40 electrons, and dxy + dx²−y² − (dxz + dyz)/2 − dz² is −0.01, with z along the axis of Vzz. These counts move charge from anions to cations, so they compare only between sites with like neighbours, and to about 0.03 electron. A positive imbalance makes Vzz more positive, but uneven p orbitals, which aren't counted, often outweigh it.", "At Ti and Ta, a coarser mesh of k-points may change the gradient by up to a quarter, or by 0.04 × 10²¹ V/m² where it is small.", "Where the asymmetry is near 1, Vzz's sign and axis say little.", "The remaining notes are on the crystal's structure and ground state.", "The magnetic order is undecided, since the lowest states are too close to rank with confidence. DFT often gives a metal weak moments that the real one lacks, so this one's may not be real."]}, "run_times": {"this_property": ["r²SCAN single point with electric field gradients, 2 runs (8 atoms, spin-polarised): 81 s (1,408 k-points) and 2.7 min (2,808 k-points) on 16 vCPUs (AMD EPYC).", "r²SCAN single point (8 atoms, 648 k-points, spin-polarised): 50 s on 16 vCPUs (AMD EPYC).", "Together these used 78 vCPU-minutes."]}}